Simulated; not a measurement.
{"formula": "Ba2MgAlSi2", "space_group": "Ibam", "property": "relaxed structure and formation energy", "method": {"name": "r²SCAN", "program": "dft", "known_error": "On alloys and other crystals with few anions or none in our tests, it missed measured formation enthalpies by 0.05 eV per atom and volumes by 1.5% on average. Its competing phases and elements may have used any of our builds. Put on one zero, their energies agreed within 0.13 meV per atom in nine of ten, but about one magnetic run in fifty ended in another state."}, "notes": ["A learned potential took the relaxation's first steps, and DFT finished it. No distortion of lower symmetry was looked for, except any that an order of spins or orbitals brings, so the crystal may be unstable against one.", "The hull is built from a list of measured and predicted phases of these elements, in the same method. Most of those were relaxed by a learned potential and then loosely by DFT, which in a few left the potential's cell as it was.", "The states at the Fermi level are averaged over about 0.1 eV.", "The formation energy is relative to bcc Ba, hcp Mg, fcc Al and diamond Si.", "Our list of phases has no other structure of this formula, so none was compared."], "caution": "Some of these results are doubtful; see the notes after them.", "structure": {"cell": {"a": 6.399, "b": 15.868, "c": 6.393}, "sites": [["Ba", "8j", 0.2501, 0.1694, 0], ["Mg", "4a", 0, 0, 0.25], ["Al", "4b", 0.5, 0, 0.25], ["Si", "8j", 0.2342, 0.4071, 0]], "relaxed_in": "r²SCAN", "before_relaxation": {"source": "a calculated one from the Alexandria database", "space_group": "Ibam", "cell": {"a": 6.442, "b": 15.857, "c": 6.433}, "sites": [["Ba", "8j", 0.2498, 0.1677, 0], ["Mg", "4a", 0, 0, 0.25], ["Al", "4b", 0.5, 0, 0.25], ["Si", "8j", 0.2346, 0.4066, 0]]}}, "values": {"formation_energy_eV_per_atom": -0.41, "energy_above_hull_meV_per_atom": 63, "cohesive_energy_eV_per_atom": 3.53, "band_gap_eV": 0.0, "states_at_fermi_level_per_eV_per_atom": 0.6, "unenhanced_sommerfeld_coefficient_mJ_per_K2_per_mol_of_atoms": 1.41, "density_g_per_cm3": 3.91, "volume_Å3_per_atom": 27.05, "magnetic_order": "ferromagnetic", "kind_of_order_is_decided_in_this_method": false, "net_moment_μB_per_formula_unit": 0.67, "dimensions_of_bonding": 3, "is_polar": false, "nearest_neighbours_Å": {"Al–Si": 2.64, "Mg–Si": 2.76, "Ba–Si": 3.33}, "neighbours": {"Ba": "5 Si at 3.33 to 3.77 Å, 2 Al at 3.51 Å, 2 Mg at 3.51 Å and 4 Ba (2 at 4.09 and 2 at 4.10 Å) [1 more Si at 4.16 Å]", "Mg": "4 Si at 2.76 Å, 2 Mg at 3.20 Å, 2 Al at 3.20 Å and 4 Ba at 3.51 Å", "Al": "4 Si at 2.64 Å, 2 Al at 3.20 Å, 2 Mg at 3.20 Å and 4 Ba at 3.51 Å", "Si": "2 Al at 2.64 Å, 2 Mg at 2.76 Å and 5 Ba at 3.33 to 3.77 Å [1 more Ba at 4.16 Å]"}, "lowest_mixture_of_other_formulas": [{"formula": "BaAlSi", "space_group": "P-6m2", "share_of_atoms": 0.5, "formation_energy_eV_per_atom": -0.469, "structure_is_from": "the Materials Project"}, {"formula": "BaMgSi", "space_group": "P4/nmm", "share_of_atoms": 0.5, "formation_energy_eV_per_atom": -0.477, "structure_is_from": "the Materials Project"}], "energy_above_that_mixture_meV_per_atom": 63}, "notes_on_the_results": {"notes": ["The magnetic order is undecided, since the lowest states are too close to rank with confidence. DFT often gives a metal weak moments that the real one lacks, so this one's may not be real."]}, "run_times": {"relaxation_and_ground_state": ["The learned potential PET-MAD, first guess at the structure, which DFT may not use (12 atoms): 10 s on 4 vCPUs (Intel Xeon).", "r²SCAN single point, 2 runs (12 atoms): 12 s (32 k-points, spin-polarised) and 12 s (147 k-points, light settings) on 4 vCPUs (AMD EPYC).", "r²SCAN single point, 11 runs: from 8 s to 26 s (both of those: 12 atoms, 147 k-points, spin-polarised, light settings) on 16 vCPUs (AMD EPYC), summing to 2.5 min.", "r²SCAN relaxation, 3 runs (12 atoms, 120 k-points): from 10 s (5 steps) to 14 s (spin-polarised, 5 steps) on 16 vCPUs (AMD EPYC), summing to 36 s.", "r²SCAN single point with band energies (12 atoms, 256 k-points, bands at 169 k-points, spin-polarised): 25 s on 16 vCPUs (AMD EPYC).", "Together these used 58 vCPU-minutes."]}}